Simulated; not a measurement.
{"formula": "PrCo2B2", "space_group": "I4/mmm", "property": "optical response and colour of a metal", "method": {"name": "r²SCAN", "program": "our DFT code", "known_error": "In our tests on 21 metals, its reflectance near 633 nm missed the measured one by 4 percentage points in the median, but by 19 to 28 in copper, TiN and AuAl₂, and in an earlier test by 38 in VN."}, "notes": ["The spectrum is that of independent particles, without local fields or spin–orbit coupling. The free electrons' damping isn't calculated, but taken as 0.1 eV. The transitions between bands are smeared by 0.1 eV, and their lifetimes, which would smooth peaks and dips, are left out.", "A reflectance is a flat surface's at normal incidence, and the colour is that of its mirror reflection in daylight. They and ε are means over polarisations. The film is free-standing and has that mean ε, and the sunlight is AM1.5G. The sphere is far smaller than the wavelength, and a value for a range is a mean over photon energy. The dip is the lowest clear local minimum from 390 to 750 nm, and its place is only rough.", "The 4f electrons of Pr are held in the core, so every transition from or to them is missing.", "The lowest plasmon is taken as the first energy at which ε₁ rises through zero with an ε₂ under 2, or under 5 if that zero is sharp. The strongest peak of energy loss can lie far higher. Over 8 eV ε₁ often grazes zero, so the plasmon can be many eV wide, and another zero could have counted. Its energy hasn't been tested against measurement.", "The remaining notes are on the crystal's structure and ground state.", "Pr is calculated as trivalent, with its 4f electrons held in the core, so their moment and levels are left out. Its PAW file is pslibrary's, regenerated with an added f projector that was set by agreement with VASP."], "caution": "The crystal's structure or ground state is in some doubt; see the notes after the results.", "values": {"unscreened_plasma_energy_of_free_electrons_eV": 4.08, "least_unscreened_plasma_energy_over_polarisations_eV": 3.82, "polarisation_of_plasmon_and_onset": "along c", "lowest_plasmon_eV": 14.11, "interband_onset_eV": null, "reflectance_percent": {"450 nm": 41, "550 nm": 50, "633 nm": 53, "650 nm": 53}, "permittivity_at_633_nm": {"ε1": 2.8, "ε2": 18}, "dip_in_reflectance": {"wavelength_nm": 400, "reflectance_percent": 34}, "interband_ε2": {"0.5 eV": 18, "0.75 eV": 21, "1 eV": 28, "1.25 eV": 23, "1.5 eV": 20, "2 eV": 18, "3 eV": 8.6, "5 eV": 7.0}, "colour_CIELAB": {"L*": 76, "a*": -1, "b*": 10, "C*": 10}, "sunlight_absorbed_by_an_opaque_piece_percent": 47, "daylight_through_a_10_nm_film_percent": 29, "width_of_hyperbolic_range_eV": 0.0, "absorption_of_a_small_sphere_in_water_um2_per_um3": {"400 to 700 nm": 20, "700 to 1350 nm": 5.7}, "mean_interband_ε2_from_800_to_2500_nm": 23}, "structure": {"cell": {"a": 3.57, "c": 10.1}, "sites": [["Pr", "2a", 0, 0, 0], ["Co", "4d", 0, 0.5, 0.25], ["B", "4e", 0, 0, 0.3331]], "relaxed_in": "r²SCAN", "starting_structure": "a calculated one from the Materials Project"}, "ground_state": {"method": "r²SCAN", "program": "our DFT code", "energy_above_hull_meV_per_atom": 0, "magnetic_order_without_4f_moments": "none"}, "notes_on_the_results": {"notes": ["The free electrons' plasma energy is 4.08 eV (3.8 across c and 4.6 along c). The plasmon is given for light polarised along c, where the crystal conducts best. That polarisation's ε₁ first rises through zero at 0.83 eV, but with an ε₂ of 29 that is too damped to count as a plasmon. The lowest zero that is sharp, or has little loss, is the plasmon at 14.11 eV.", "Up to 8 eV, the mean ε₂ of the transitions between bands has local peaks of 28 at 1.0 eV and 11 at 3.8 eV. For light polarised along c, the ε₂ of the transitions between bands is already over 1 at 0.3 eV, the lowest energy that is looked at, so no onset is given. A clear window, in which it stays under 1 just above the plasmon, is looked for only where the plasmon lies under 5 eV.", "At 633 nm, by axis, ε is 6.6 + 23i across c and −4.8 + 8.8i along c. Depending on the polarisation, it reflects 52% across c and 55% along c, a contrast of 3 points.", "The absorption of a small sphere of it in water has no strong, clear peak between 0.5 and 5 eV, but rises to 65 μm² per μm³ by 5 eV. The sphere's plasmon needs ε₁ near −3.5 and a small ε₂.", "From 0.93 eV to 2.26 eV, ε₁ is negative for one polarisation and positive for another, and that is the widest of several such stretches. But to count as hyperbolic it has to be larger in size than ε₂ in both, and no such range is 0.05 eV wide. Within that stretch it comes nearest at 1.80 eV, where ε is 7.8 + 20i across c and −7.4 + 11i along c.", "The remaining notes are on the crystal's structure and ground state.", "Learned potentials relaxed some other structures of this formula and put them higher, and DFT didn't calculate them, so one may still be lower."]}, "run_times": {"this_property": ["Our DFT code, r²SCAN single point with independent-particle optics (5 atoms, 864 k-points, 37 empty bands): 3.1 min on 4 vCPUs (AMD EPYC)."]}}